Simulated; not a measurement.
{"formula": "MgMn5Ti(PO4)6", "space_group": "P1", "property": "orbital make-up of the electronic states", "method": {"name": "r²SCAN+U (U = 1.7 eV on Mn and 1.4 eV on Ti), with Löwdin's projections of the states", "program": "our DFT code", "known_error": "In our tests on eleven compounds of Cr to Ni, VASP's U, which acts on other orbitals than our DFT code's, gave the d states 1 to 9 points more of the valence edge, in one made the lowest empty state another band's, and moved the d states' centre up by up to 0.4 eV and the anion's p down by up to 0.6 in the five where those were compared, while another choice of orbitals often changes a share by 10 to 60% of itself."}, "notes": ["Our DFT code projects the states on free atoms' orbitals, made orthogonal by Löwdin's method, and our own script averages over energy, so counts and shares are approximate.", "A shell's centre is the mean energy of the middle 80% of its filled states, over all its element's atoms, and its marks are the means around their 10% and 90% points. Its count includes its share of the bonds, so a formally empty shell has one too.", "What a shell has below the lowest energy that is counted, as in the 2s bands of N, O and F, is left out, so its count can be short.", "Energies are from the valence-band top, and states are counted down to −12 eV. A shell may have gaps between its marks, so its centre is a mean and needn't be a level. Weight in a distant band can pull a mark far out, and the centre too.", "The U lowers the filled states of the shell that it acts on and raises the empty ones, so these figures depend on its size.", "The shares of the highest filled and the lowest empty state are means over any states that are degenerate with them. Those within 0.3 eV can differ, since a flatter band nearby can outweigh that state.", "The rest of the states lies in shells that aren't named, such as most elements' outer s, or in no orbital, as between the atoms. Most metals' empty p shells aren't projected on, so their neighbours' counts and shares take in part of that weight.", "The remaining notes are on the crystal's structure and ground state.", "In our tests on oxides of divalent Mn or Ni, the gap in r²SCAN with a U was mostly too narrow, by up to 1.8 eV.", "r²SCAN+U can choose the wrong magnetic order, or give one to a crystal that really has none."], "caution": "The crystal's structure or ground state is in some doubt; see the notes after the results.", "values": {"filled_shells": {"Mn 3d": {"electrons_per_atom": 5.0, "centre_eV": -3.14, "lower_mark_eV": -6.2, "upper_mark_eV": -0.9}, "Ti 3d": {"electrons_per_atom": 1.9, "centre_eV": -5.11, "lower_mark_eV": -8.4, "upper_mark_eV": -2.1}, "P 3p": {"electrons_per_atom": 1.0, "centre_eV": -6.21, "lower_mark_eV": -7.5, "upper_mark_eV": -3.3}, "O 2p": {"electrons_per_atom": 5.1, "centre_eV": -4.01, "lower_mark_eV": -7.6, "upper_mark_eV": -1.5}}, "shares_within_0.3_eV_of_the_valence_band_top_percent": {"Mn 3d": 59, "O 2p": 33, "P 3p": 1, "Ti 3d": 1, "the rest": 6}, "shares_within_0.3_eV_of_the_conduction_band_bottom_percent": {"Mn 3d": 55, "O 2p": 35, "P 3p": 1, "the rest": 9}, "shares_of_the_highest_filled_state_percent": {"Mn 3d": 59, "O 2p": 34, "P 3p": 1, "the rest": 6}, "shares_of_the_lowest_empty_state_percent": {"Mn 3d": 56, "O 2p": 32, "P 3p": 1, "the rest": 10}, "other_spins_edge_below_the_valence_band_top_eV": 0.32, "other_spins_edge_above_the_conduction_band_bottom_eV": 1.82, "top_and_bottom_have_opposite_spins": true}, "structure": {"cell": {"a": 8.596, "b": 8.631, "c": 8.666, "alpha": 88.29, "beta": 60.31, "gamma": 60.25}, "sites": [["Mg", "1a", -0.001, 0.0019, 0.001], ["Mn", "1a", 0.1957, 0.3957, 0.1867], ["Mn", "1a", 0.2353, 0.8692, 0.6374], ["Mn", "1a", 0.4833, 0.2531, 0.7599], ["Mn", "1a", 0.5134, 0.7344, 0.2246], ["Mn", "1a", 0.7454, 0.1202, 0.3632], ["Ti", "1a", 0.7975, 0.5944, 0.7955], ["P", "1a", 0.284, 0.4959, 0.4853], ["P", "1a", 0.2971, 0.6963, 0.9955], ["P", "1a", 0.6958, 0.788, 0.4967], ["P", "1a", 0.7145, 0.9888, 0.9762], ["P", "1a", 0.9932, 0.2089, 0.5046], ["P", "1a", 0.9968, 0.2991, 0.9996], ["O", "1a", 0.0481, 0.5894, 0.6527], ["O", "1a", 0.0846, 0.2602, 0.3261], ["O", "1a", 0.0928, 0.8635, 0.16], ["O", "1a", 0.1192, 0.1342, 0.8333], ["O", "1a", 0.1656, 0.3202, 0.9983], ["O", "1a", 0.182, 0.0132, 0.4733], ["O", "1a", 0.2924, 0.7513, 0.824], ["O", "1a", 0.3142, 0.5106, 0.9935], ["O", "1a", 0.3161, 0.4039, 0.3156], ["O", "1a", 0.3324, 0.6469, 0.4407], ["O", "1a", 0.4255, 0.3542, 0.5444], ["O", "1a", 0.491, 0.6672, 0.9933], ["O", "1a", 0.5241, 0.7957, 0.4686], ["O", "1a", 0.5415, 0.1494, 0.961], ["O", "1a", 0.6388, 0.9845, 0.5495], ["O", "1a", 0.679, 0.7121, 0.6642], ["O", "1a", 0.6878, 0.8234, 0.9817], ["O", "1a", 0.7129, 0.0325, 0.1472], ["O", "1a", 0.8004, 0.2034, 0.5501], ["O", "1a", 0.8341, 0.4883, 0.9963], ["O", "1a", 0.87, 0.2515, 0.169], ["O", "1a", 0.9087, 0.6571, 0.3202], ["O", "1a", 0.9158, 0.3525, 0.6706], ["O", "1a", 0.9401, 0.9398, 0.8111]], "relaxed_in": "r²SCAN+U (U = 1.7 eV on Mn and 1.4 eV on Ti)", "starting_structure": "a calculated one from the Materials Project"}, "ground_state": {"method": "r²SCAN+U", "program": "our DFT code", "energy_above_hull_meV_per_atom": 82, "magnetic_order": "ferrimagnetic", "kind_of_order_is_decided_in_this_method": false}, "notes_on_the_results": {"notes": ["The remaining notes are on the crystal's structure and ground state.", "The magnetic order is undecided, since the lowest states are too close to rank with confidence.", "The electrons with a U may settle in several states, and this is the lowest that a search found in this cell."]}, "run_times": {"this_property": ["Our DFT code, r²SCAN+U single point with density of states (37 atoms, 80 k-points, 576-point k-mesh for the density of states, spin-polarised): 30 min on 16 vCPUs (Intel Xeon)."]}}